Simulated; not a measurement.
{"formula": "Mg3AlSb3", "space_group": "Pnma", "property": "electric field gradients and quadrupole couplings", "method": {"name": "r²SCAN", "program": "dft", "known_error": "In our tests on 74 crystals, 83 quadrupole couplings of various elements lay typically 10% from the measured ones, and within 25% four times in five, though small ones can be far off."}, "notes": ["The gradients are for atoms at rest. Vzz is the tensor's principal value of largest size. A coupling is the size of eQVzz/h, for the isotope's tabulated quadrupole moment Q (Stone, IAEA, INDC(NDS)-0833, 2021). A site's number counts its element's sites in the structure's order.", "Spin–orbit coupling is left out, which can move the gradients at and beside Sb. In our tests it moved some heavy elements' by next to nothing, and Bi's in Bi₂Se₃ by over half."], "caution": "Some of these results are doubtful; see the notes after them.", "values": {"sites": {"Mg1": {"Vzz_1e21_V_per_m2": 1.14, "asymmetry": 0.02, "isotope": "25Mg", "quadrupole_coupling_size_MHz": 5.49, "highest_NQR_line_MHz": 1.65}, "Mg2": {"Vzz_1e21_V_per_m2": -0.27, "asymmetry": 0.93, "isotope": "25Mg", "quadrupole_coupling_size_MHz": 1.3, "highest_NQR_line_MHz": 0.347}, "Mg3": {"Vzz_1e21_V_per_m2": 0.33, "asymmetry": 0.85, "isotope": "25Mg", "quadrupole_coupling_size_MHz": 1.58, "highest_NQR_line_MHz": 0.429}, "Al": {"Vzz_1e21_V_per_m2": 0.72, "asymmetry": 0.14, "isotope": "27Al", "quadrupole_coupling_size_MHz": 2.54, "highest_NQR_line_MHz": 0.76}, "Sb1": {"Vzz_1e21_V_per_m2": -10.6, "asymmetry": 0.01, "Vzz_axis": "at 83° to its shortest bond (to Al)", "isotope": "121Sb", "quadrupole_coupling_size_MHz": 139, "highest_NQR_line_MHz": 41.8}, "Sb2": {"Vzz_1e21_V_per_m2": 9.51, "asymmetry": 0.17, "Vzz_axis": "towards a neighbouring Al", "isotope": "121Sb", "quadrupole_coupling_size_MHz": 125, "highest_NQR_line_MHz": 37.2}, "Sb3": {"Vzz_1e21_V_per_m2": 7.15, "asymmetry": 0.01, "Vzz_axis": "towards a neighbouring Al", "isotope": "121Sb", "quadrupole_coupling_size_MHz": 93.9, "highest_NQR_line_MHz": 28.2}}}, "structure": {"cell": {"a": 11.888, "b": 4.241, "c": 13.868}, "sites": [["Mg", "4c", 0.0563, 0.25, 0.1028], ["Mg", "4c", 0.2605, 0.25, 0.2839], ["Mg", "4c", 0.3363, 0.25, 0.0033], ["Al", "4c", 0.0621, 0.25, 0.7044], ["Sb", "4c", 0.0446, 0.25, 0.3692], ["Sb", "4c", 0.116, 0.25, 0.8931], ["Sb", "4c", 0.2686, 0.25, 0.6259]], "relaxed_in": "r²SCAN", "starting_structure": "a guess, made by putting other elements into another crystal's structure, and relaxing or resizing it with learned potentials"}, "ground_state": {"method": "r²SCAN", "program": "dft", "energy_above_hull_meV_per_atom": 104, "magnetic_order": "none"}, "notes_on_the_results": {"notes": ["By Löwdin's projections, Sb1's p orbital along the axis of Vzz holds 1.61 electrons, and the two across it 1.36 each on average; Sb2's p orbital along the axis of Vzz holds 1.36 electrons, and the two across it 1.60 each on average; Sb3's p orbital along the axis of Vzz holds 1.34 electrons, and the two across it 1.61 each on average. These counts move charge from anions to cations, so they compare only between sites with like neighbours, and to about 0.03 electron. In our tests such counts followed large changes of a gradient, but not always those of about 10%.", "Where the asymmetry is near 1, Vzz's sign and axis say little.", "The remaining notes are on the crystal's structure and ground state.", "The ground state's band edges weren't searched for again with spin–orbit coupling, so its gap with that may be too wide.", "In r²SCAN, a gap as narrow as this crystal's is often half the real one, or less."]}, "run_times": {"this_property": ["r²SCAN single point with electric field gradients (28 atoms, 56 k-points): 23 s on 16 vCPUs (Intel Xeon).", "r²SCAN single point (28 atoms, 56 k-points): 37 s on 16 vCPUs (Intel Xeon).", "Together these used 16 vCPU-minutes."]}}